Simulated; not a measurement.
{"formula": "CaNiCu2", "space_group": "R-3m", "property": "optical response and colour of a metal", "method": {"name": "r²SCAN", "program": "dft", "known_error": "In our tests on 21 metals, its reflectance near 633 nm missed the measured one by 4 percentage points in the median, but by 19 to 28 in copper, TiN and AuAl₂, and in an earlier test by 38 in VN."}, "notes": ["The spectrum is that of independent particles, without local fields or spin–orbit coupling. The free electrons' damping isn't calculated, but taken as 0.1 eV. The transitions between bands are smeared by 0.1 eV, and their lifetimes, which would smooth peaks and dips, are left out.", "A reflectance is a flat surface's at normal incidence, and the colour is that of its mirror reflection in daylight. They and ε are means over polarisations. The film is free-standing and has that mean ε, and the sunlight is AM1.5G. The sphere is far smaller than the wavelength, and a value for a range is a mean over photon energy.", "r²SCAN puts the filled d bands of Cu too high, so any transitions from them begin too low, in a true metal by some tenths of an eV.", "The lowest plasmon is taken as the first energy at which ε₁ rises through zero with an ε₂ under 2, or under 5 if that zero is sharp. The strongest peak of energy loss can lie far higher. Over 8 eV ε₁ often grazes zero, so the plasmon can be many eV wide, and another zero could have counted. Its energy hasn't been tested against measurement."], "structure": {"cell": {"a": 5.061, "c": 24.57}, "sites": [["Ca", "3a", 0, 0, 0], ["Ca", "6c", 0, 0, 0.1411], ["Ni", "3b", 0, 0, 0.5], ["Ni", "6c", 0, 0, 0.3322], ["Cu", "18h", 0.1657, 0.8343, 0.4135]], "relaxed_in": "r²SCAN", "starting_structure": "a calculated one from the Open Quantum Materials Database"}, "values": {"unscreened_plasma_energy_of_free_electrons_eV": 4.0, "least_unscreened_plasma_energy_over_polarisations_eV": 3.87, "polarisation_of_plasmon_and_onset": "none, as they are those of the mean ε", "lowest_plasmon_eV": 9.79, "interband_onset_eV": null, "reflectance_percent": {"450 nm": 57, "550 nm": 59, "633 nm": 58, "650 nm": 59}, "permittivity_at_633_nm": {"ε1": -5.7, "ε2": 17}, "interband_ε2": {"0.5 eV": 86, "0.75 eV": 48, "1 eV": 34, "1.25 eV": 24, "1.5 eV": 19, "2 eV": 16, "3 eV": 9.0, "5 eV": 4.7}, "plasmonic_quality_−ε1/ε2_at_633_nm": 0.34, "colour_CIELAB": {"L*": 81, "a*": -1, "b*": 2, "C*": 2}, "sunlight_absorbed_by_an_opaque_piece_percent": 36, "daylight_through_a_10_nm_film_percent": 28, "width_of_hyperbolic_range_eV": 0.0, "absorption_of_a_small_sphere_in_water_um2_per_um3": {"400 to 700 nm": 20, "700 to 1350 nm": 5.8}, "mean_interband_ε2_from_800_to_2500_nm": 37}, "ground_state": {"method": "r²SCAN", "program": "dft", "energy_above_hull_meV_per_atom": 18, "magnetic_order": "none"}, "notes_on_the_results": {"notes": ["The free electrons' plasma energy is 4.00 eV (4.1 across c and 3.9 along c). With the transitions between bands, the lowest plasmon lies at 9.79 eV, where the mean ε₁ rises through zero and ε₂, with the free electrons' part, is 1.5. By axis, the lowest plasmons are: none under 8 eV across c and 7.37 eV along c.", "The mean ε₂ of the transitions between bands is already over 1 at 0.3 eV, the lowest energy that is looked at, so no onset is given. A clear window, in which it stays under 1 just above the plasmon, is looked for only where the plasmon lies under 5 eV.", "At 633 nm, depending on the polarisation, it reflects 55% across c and 65% along c, a contrast of 10 points.", "The absorption of a small sphere of it in water has no strong, clear peak between 0.5 and 5 eV, but rises to 99 μm² per μm³ by 5 eV. The sphere's plasmon needs ε₁ near −3.5 and a small ε₂.", "From 7.38 eV to 8 eV, the highest that is looked at, ε₁ is negative for one polarisation and positive for another. But to count as hyperbolic it has to be larger in size than ε₂ in both, and no such range is 0.05 eV wide. Within that stretch it comes nearest at 7.72 eV, where ε is −0.52 + 2.3i across c and 0.45 + 2.0i along c."]}, "run_times": {"this_property": ["r²SCAN single point with independent-particle optics (12 atoms, 392 k-points, 186 bands, k·p interpolation between the k-points): 3.0 min on 4 vCPUs (AMD EPYC)."]}}